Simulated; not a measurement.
{"formula": "Y4Ru2Cu", "space_group": "R-3m", "property": "Mössbauer parameters", "of": {"nucleus": "99Ru"}, "method": {"name": "r²SCAN", "program": "dft", "known_error": "In our tests its isomer shifts missed 11 measured ones by 0.06 mm/s on average, of a range of 1.9."}, "notes": ["The parameters are for atoms at rest. Velocities are for the γ ray of 89.4 keV. The coupling is eQVzz, for the excited level's tabulated quadrupole moment Q of +231 mb (Stone, IAEA, INDC(NDS)-0833, 2021).", "The isomer shift is against Ru metal, from the density at the nucleus by a straight line that is fitted to the measured shifts of 11 sites. Four of those are complex ions, which we calculated in salts of our own choice. We haven't compared this nucleus's calculated couplings with measured ones."], "values": {"sites": {"Ru": {"isomer_shift_mm_per_s": 0.23, "quadrupole_coupling_mm_per_s": -0.01, "Vzz_1e21_V_per_m2": -0.071, "asymmetry": 0, "Vzz_axis": "along c (towards a neighbouring Y)"}}}, "structure": {"cell": {"a": 4.814, "c": 23.409}, "sites": [["Y", "6c", 0, 0, 0.127], ["Y", "6c", 0, 0, 0.3775], ["Ru", "6c", 0, 0, 0.2527], ["Cu", "3a", 0, 0, 0]], "relaxed_in": "r²SCAN", "starting_structure": "a calculated one from the Alexandria database"}, "ground_state": {"method": "r²SCAN", "program": "dft", "energy_above_hull_meV_per_atom": 38, "magnetic_order": "none"}, "notes_on_the_results": {"notes": ["By Löwdin's projections, Ru's d orbitals hold 7.67 electrons, and dxy + dx²−y² − (dxz + dyz)/2 − dz² is −0.01, with z along the axis of Vzz. These counts move charge from anions to cations, so they compare only between sites with like neighbours, and to about 0.03 electron. A positive imbalance makes Vzz more positive, but uneven p orbitals, which aren't counted, often outweigh it."]}, "run_times": {"this_property": ["r²SCAN single point with electric field gradients (7 atoms, 2,916 k-points): 17 s on 16 vCPUs (AMD EPYC).", "r²SCAN single point with electric field gradients (7 atoms, 1,323 k-points): 22 s on 4 vCPUs (AMD EPYC).", "r²SCAN single point (7 atoms, 700 k-points): 18 s on 4 vCPUs (AMD EPYC).", "Together these used 7.2 vCPU-minutes."]}}